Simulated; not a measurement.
{"formula": "CaYb(CN2)Br2", "space_group": "Cm", "property": "magnetic ground state among collinear orders", "method": {"name": "r²SCAN", "program": "dft", "known_error": "On compounds of Ce, Yb and the actinides in our tests, it told rightly whether a magnet has a net moment or is an antiferromagnet in 29 of 41, and gave moments to 30 of 43 that have no magnetic order. Its competing phases and elements may have used any of our builds. Put on one zero, their energies agreed within 0.13 meV per atom in nine of ten, but about one magnetic run in fifty ended in another state."}, "notes": ["The values leave out spin–orbit coupling.", "r²SCAN binds trivalent Yb too weakly, by about 0.6 eV for each Yb atom beyond its usual error, and divalent YbCl₂ by 0.4, in our tests against measurement.", "r²SCAN puts ytterbium's filled 4f states too high, so the real gap may be much wider than r²SCAN's.", "With spin–orbit coupling a gap in r²SCAN is usually too narrow, so it needn't be nearer the real one than the gap without."], "structure": {"cell": {"a": 9.566, "b": 4.043, "c": 7.303, "beta": 97.69}, "sites": [["Ca", "2a", 0, 0, 0], ["Yb", "2a", 0.3706, 0, 0.5783], ["C", "2a", 0.6852, 0, 0.7886], ["N", "2a", 0.5671, 0, 0.8374], ["N", "2a", 0.8034, 0, 0.7393], ["Br", "2a", 0.0601, 0, 0.4415], ["Br", "2a", 0.3125, 0, 0.1415]], "relaxed_in": "r²SCAN", "starting_structure": "a calculated one from the Open Quantum Materials Database"}, "values": {"magnetic_order": "none", "kind_of_order_is_decided_in_this_method": true, "net_moment_μB_per_formula_unit": 0.0}, "ground_state": {"method": "r²SCAN", "program": "dft", "energy_above_hull_meV_per_atom": 6}, "notes_on_the_results": {"notes": ["No moments survive from a start with parallel spins."]}}